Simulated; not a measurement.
{"formula": "Sr2PdAu3Sn4", "space_group": "P-4m2", "property": "electric field gradients and quadrupole couplings", "method": {"name": "r²SCAN", "program": "dft", "known_error": "In our tests on 74 crystals, 83 quadrupole couplings of various elements lay typically 10% from the measured ones, and within 25% four times in five, though small ones can be far off."}, "notes": ["Spin–orbit coupling is left out, which can move the gradients at and beside Au and Sn. In our tests it moved some heavy elements' by next to nothing, and Bi's in Bi₂Se₃ by over half."], "caution": "Some of these results are doubtful; see the notes after them.", "values": {"sites": null}, "structure": {"cell": {"a": 4.694, "c": 11.203}, "sites": [["Sr", "2g", 0, 0.5, 0.2396], ["Pd", "1a", 0, 0, 0], ["Au", "1b", 0.5, 0.5, 0], ["Au", "2g", 0, 0.5, 0.6389], ["Sn", "1c", 0.5, 0.5, 0.5], ["Sn", "1d", 0, 0, 0.5], ["Sn", "2g", 0, 0.5, 0.879]], "relaxed_in": "r²SCAN", "starting_structure": "a calculated one from the Alexandria database"}, "ground_state": {"method": "r²SCAN", "program": "dft", "energy_above_hull_meV_per_atom": 15, "magnetic_order": "none"}, "notes_on_the_results": {"notes": ["The gradients are for atoms at rest. Vzz is the tensor's principal value of largest size, in 10²¹ V/m², and η its asymmetry. C_Q is the size of eQVzz/h, for ¹⁹⁷Au, which has spin 3/2 and Q = +547 mb (Stone, IAEA, INDC(NDS)-0833, 2021). A site's number counts its element's sites in the structure's order. None is given as a value, since a gradient at Au didn't settle.", "The gradient at Au1 didn't settle, since its Vzz of about +1.23 changes by 0.50 on a coarser mesh of k-points.", "At Au2, Vzz = −4.45 along c (towards a neighbouring Sn) and η = 0.06, so ¹⁹⁷Au has C_Q = 58.8 MHz and its NQR line at 29.4 MHz.", "By Löwdin's projections, Au2's d orbitals hold 9.62 electrons, and dxy + dx²−y² − (dxz + dyz)/2 − dz² is 0.00, with z along the axis of Vzz. These counts move charge from anions to cations, so they compare only between sites with like neighbours, and to about 0.03 electron. A positive imbalance makes Vzz more positive, but uneven p orbitals, which aren't counted, often outweigh it.", "Vzz at other sites: Sr +1.36, Pd +0.82, Sn1 −12.2, Sn2 −12.0, Sn3 −2.58 (with η = 0.86, so of unsure sign).", "At another element's site that isn't called unsure, a coarser mesh of k-points may change the gradient by up to a quarter, or by 0.04 × 10²¹ V/m² where it is small."]}, "run_times": {"this_property": ["r²SCAN single point with electric field gradients, 2 runs (10 atoms, 800 eV cutoff): 53 s (768 k-points) and 91 s (1,620 k-points) on 16 vCPUs (AMD EPYC).", "r²SCAN single point (10 atoms, 384 k-points): 47 s on 4 vCPUs (AMD EPYC).", "Together these used 42 vCPU-minutes."]}}